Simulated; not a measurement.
{"formula": "Yb2MgRuO6", "space_group": "R-3", "property": "band gap", "method": {"name": "HSE06, without phonons or spin–orbit coupling", "program": "dft", "known_error": "In our one test on a magnet of a 4d or 5d metal HSE06's gap was about 2 eV wider than the measured one, and in 44 magnetic insulators of 3d metals it missed by 0.7 eV on average."}, "notes": ["Whether the gap is direct is judged in the zone of the magnetic cell, which is twice as large as the crystal's primitive cell and folds its bands.", "Spin–orbit coupling, which is left out, splits a partly filled f shell, and may change this gap markedly.", "The remaining notes are on the crystal's structure and ground state.", "r²SCAN binds trivalent Yb too weakly, by about 0.6 eV for each Yb atom beyond its usual error, and divalent YbCl₂ by 0.4, in our tests against measurement. It also puts Yb's filled 4f levels too high, which narrows the gap of a compound of divalent Yb or closes it.", "The magnetic orders were compared without spin–orbit coupling, which is strong on Ru, and can change which is lowest.", "r²SCAN can choose the wrong magnetic order, or give one to a crystal that really has none."], "caution": "Some of these results are doubtful; see the notes after them.", "values": {"band_gap_eV": 1.85, "gap_type": "indirect", "least_direct_gap_eV": 1.89, "band_gap_with_spin_orbit_eV": null}, "structure": {"cell": {"a": 5.522, "c": 13.058}, "sites": [["Yb", "6c", 0, 0, 0.2708], ["Mg", "3a", 0, 0, 0], ["Ru", "3b", 0, 0, 0.5], ["O", "18f", 0.0182, 0.4089, 0.2532]], "relaxed_in": "r²SCAN", "starting_structure": "a calculated one from the Alexandria database"}, "ground_state": {"method": "r²SCAN", "program": "dft", "energy_above_hull_meV_per_atom": 75, "band_gap_eV": 0.18, "band_gap_with_spin_orbit_eV": 0.18, "magnetic_order": "antiferromagnetic"}, "notes_on_the_results": {"notes": ["HSE06 can hold up moments and open a false gap in a compound of a 4d or 5d metal that is really a metal, as many ruthenates and molybdates are.", "HSE06 with spin–orbit coupling isn't set up here for magnets. The change that the coupling makes in r²SCAN would leave a gap of 1.85 eV, but what it does to this partly filled shell there needn't hold in HSE06."]}, "run_times": {"this_property": ["HSE06 single point with band energies (20 atoms, 32 k-points, bands at 2 k-points, spin-polarised): 32 min on 16 vCPUs (Intel Xeon)."]}}